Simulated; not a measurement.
{"formula": "Bi2NiCoO6", "space_group": "P2_1/c", "property": "relaxed structure and formation energy", "method": {"name": "r²SCAN+U (U = 2.4 eV on Ni and 2.3 eV on Co)", "program": "dft", "known_error": "On oxides and halides with a U in our tests, it missed measured formation enthalpies by 0.03 eV per atom and volumes by 1% on average. Its competing phases and elements may have used one too. Put on one zero, their energies agreed within 0.13 meV per atom in nine of ten, but about one magnetic run in fifty ended in another state."}, "notes": ["A learned potential took the relaxation's first steps, and DFT finished it. No distortion of lower symmetry was looked for, except any that an order of spins or orbitals brings, so the crystal may be unstable against one.", "The values with spin–orbit coupling rest on a further run, with no atom moved and the spins started along c. All the others leave it out. In our tests on four compounds of Pb, formation energies lay 0.12 eV per atom below measured enthalpies on average without the coupling, and 0.03 below with it.", "The hull is built from a list of measured and predicted phases of these elements, in the same method. Most of those were relaxed by a learned potential and then loosely by DFT, which in a few left the potential's cell as it was.", "The energies of the metals with a U, and of O₂, F₂ and Cl₂, each have a shift that is fitted to measured formation enthalpies.", "The states at the Fermi level are averaged over about 0.1 eV.", "A label such as O1 counts that element's sites, in the structure's order.", "The formation energy is relative to rhombohedral Bi, Ni's fitted energy, Co's fitted energy and O₂'s fitted energy.", "Our list of phases has no other structure of this formula, so none was compared.", "r²SCAN+U can choose the wrong magnetic order, or give one to a crystal that really has none."], "caution": "Some of these results are doubtful; see the notes after them.", "structure": {"cell": {"a": 5.3, "b": 5.612, "c": 9.226, "beta": 124.72}, "sites": [["Bi", "4e", 0.2361, 0.0607, 0.7473], ["Ni", "2a", 0, 0, 0], ["Co", "2d", 0.5, 0, 0.5], ["O", "4e", 0.1561, 0.1846, 0.4573], ["O", "4e", 0.2672, 0.7078, 0.45], ["O", "4e", 0.3592, 0.0349, 0.2583]], "relaxed_in": "r²SCAN+U (U = 2.4 eV on Ni and 2.3 eV on Co)", "before_relaxation": {"source": "a calculated one from the Alexandria database", "space_group": "P2_1/c", "cell": {"a": 5.35, "b": 5.671, "c": 9.289, "beta": 124.84}, "sites": [["Bi", "4e", 0.2349, 0.0643, 0.7473], ["Ni", "2a", 0, 0, 0], ["Co", "2d", 0.5, 0, 0.5], ["O", "4e", 0.1588, 0.1847, 0.4573], ["O", "4e", 0.266, 0.7107, 0.4493], ["O", "4e", 0.359, 0.0353, 0.2589]]}}, "values": {"formation_energy_eV_per_atom": -1.205, "energy_above_hull_meV_per_atom": 61, "band_gap_eV": 0.0, "states_at_fermi_level_per_eV_per_atom": 0.37, "unenhanced_sommerfeld_coefficient_mJ_per_K2_per_mol_of_atoms": 0.86, "density_g_per_cm3": 9.3, "volume_Å3_per_atom": 11.28, "magnetic_order": "ferromagnetic", "kind_of_order_is_decided_in_this_method": true, "net_moment_μB_per_formula_unit": 1.3, "formation_energy_with_spin_orbit_eV_per_atom": -1.106, "band_gap_with_spin_orbit_eV": 0.0, "states_at_fermi_level_with_spin_orbit_per_eV_per_atom": 0.38, "dimensions_of_bonding": 3, "is_polar": false, "nearest_neighbours_Å": {"Co–O": 1.92, "Ni–O": 2.04, "Bi–O": 2.24}, "neighbours": {"Bi": "8 O at 2.24 to 2.65 Å [1 more O at 3.17 Å]", "Ni": "6 O (2 at 2.04 and 4 at 2.08 Å) [NiO₆ octahedron, angles 86 to 94°]", "Co": "6 O (2 at 1.92, 2 at 1.93 and 2 at 1.94 Å) [CoO₆ octahedron]", "O1": "1 Co at 1.93 Å, 1 Ni at 2.08 Å and 3 Bi (1 at 2.30, 1 at 2.55 and 1 at 2.63 Å)", "O2": "1 Co at 1.94 Å, 1 Ni at 2.08 Å (Co–O–Ni 147°) and 3 Bi (1 at 2.33, 1 at 2.57 and 1 at 2.65 Å)", "O3": "1 Co at 1.92 Å, 1 Ni at 2.04 Å and 2 Bi at 2.24 and 2.35 Å"}, "shortest_distances_of_other_pairs_Å": {"Bi–Ni": 3.1, "Bi–Co": 3.12, "Bi–Bi": 3.78, "Ni–Co": 3.79}, "lowest_mixture_of_other_formulas": [{"formula": "Bi4O7", "space_group": "P-1", "share_of_atoms": 0.524, "formation_energy_eV_per_atom": -1.291, "structure_is_from": "the Materials Project"}, {"formula": "Co3O4", "space_group": "Fd-3m", "share_of_atoms": 0.233, "formation_energy_eV_per_atom": -1.309, "structure_is_from": "the Materials Project"}, {"formula": "Ni7O8", "space_group": "Fm-3m", "share_of_atoms": 0.214, "formation_energy_eV_per_atom": -1.166, "structure_is_from": "our own calculations"}, {"formula": "BiO2", "space_group": "C2/c", "share_of_atoms": 0.029, "formation_energy_eV_per_atom": -1.199, "structure_is_from": "the Materials Project"}], "energy_above_that_mixture_meV_per_atom": 61}, "notes_on_the_results": {"notes": ["Through its 8 O, Bi shares faces with 1 Ni and 1 Co, edges with 4 Bi, 2 Ni and 2 Co, and corners with 6 Bi, 1 Ni and 1 Co. Through its 6 O, Ni shares faces with 2 Bi, edges with 4 Bi, and corners with 2 Bi and 6 Co. Through its 6 O, Co shares faces with 2 Bi, edges with 4 Bi, and corners with 2 Bi and 6 Ni.", "Occupations of the d shells' natural orbitals, out of 1 for each spin, with U = 2.3 eV on Co and 2.4 eV on Ni: Ni, majority 0.99 × 3, 0.98 × 2 and minority 0.99 × 3, 0.17, 0.16; Co, majority 0.98, 0.97, 0.96, 0.37, 0.35 and minority 0.99 × 3, 0.31 × 2.", "The electrons with a U may settle in several states, and this is the lowest that a search found in this cell.", "The crystal comes out as a metal with its U, which suits insulators: a U favours moments, and an order of charges or orbitals that would open a gap can be missed."]}, "run_times": {"relaxation_and_ground_state": ["The learned potential PET-OMat, first guess at the structure, which DFT may not use (20 atoms): 9 s on 4 vCPUs (AMD EPYC).", "r²SCAN+U single point, 16 runs (20 atoms): from 24 s (24 k-points, spin-polarised, light settings) to 77 s (36 k-points, spin-polarised) on 4 vCPUs (AMD EPYC), summing to 12 min.", "r²SCAN+U single point, 33 runs (spin-polarised): from 13 s (20 atoms, 126 k-points, light settings) to 4.6 min (40 atoms, 80 k-points, light settings) on 16 vCPUs (AMD EPYC), summing to 30 min.", "r²SCAN+U search for the lowest filling of the orbitals, 3 runs (20 atoms, 12 k-points, spin-polarised, light settings): 1.9 to 11 min each on 4 vCPUs, summing to 17 min.", "r²SCAN+U relaxation, 8 runs (spin-polarised): from 69 s (20 atoms, 180 k-points, 7 steps) to 11 min (40 atoms, 100 k-points, 18 steps) on 16 vCPUs (AMD EPYC), summing to 35 min.", "r²SCAN+U single point (40 atoms, 63 k-points, spin-polarised, light settings): 7.8 min on 16 vCPUs (AMD EPYC).", "r²SCAN+U single point with band energies, 2 runs (20 atoms, 420 k-points, spin-polarised): 47 s (bands at 59 k-points) and 76 s (bands at 311 k-points) on 16 vCPUs (AMD EPYC).", "r²SCAN+U single point with density of states (20 atoms, 96 k-points, 768-point k-mesh for the density of states, spin-polarised): 30 s on 16 vCPUs (AMD EPYC).", "r²SCAN+U+SOC single point with density of states (20 atoms, 96 k-points, 768-point k-mesh for the density of states): 9.8 min on 16 vCPUs (AMD EPYC).", "Together these used 25 vCPU-hours."]}}